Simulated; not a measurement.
{"formula": "Nb2MnFe5B2", "space_group": "P4/mbm", "property": "orbital make-up of the electronic states", "method": {"name": "r²SCAN, with Löwdin's projections of the states", "program": "our DFT code", "known_error": "In our tests on 61 crystals, our DFT code and VASP agreed within 0.05 eV on a centre and 1 point on a share nine times in ten, but another choice of orbitals often changes a share by 10 to 60% of itself, and typically moves a centre by 0.1 eV, or by 0.3 for an early metal's d and 0.7 for a metal's p."}, "notes": ["Our DFT code projects the states on free atoms' orbitals, made orthogonal by Löwdin's method, and our own script averages over energy, so counts and shares are approximate.", "A shell's centre is the mean energy of the middle 80% of its filled states, over all its element's atoms, and its marks are the means around their 10% and 90% points. Its count includes its share of the bonds, so a formally empty shell has one too.", "Energies are from the Fermi level, and states are counted down to −12 eV, or −17 for Nb 4d and B 2p. A shell may have gaps between its marks, so its centre is a mean and needn't be a level. Weight in a distant band can pull a mark far out, and the centre too.", "Densities of states are of both spins, and are converged to about 5%, except beside narrow peaks and in dips. Those at the Fermi level are averaged over about 0.1 eV, so beside a steep edge they take in its tail.", "The rest of the states lies in shells that aren't named, such as most elements' outer s, or in no orbital, as between the atoms. Most metals' empty p shells aren't projected on, so their neighbours' counts and shares take in part of that weight.", "The remaining notes are on the crystal's structure and ground state.", "r²SCAN puts the magnetic metals Cr, Fe and Co too low in energy beside many of their compounds, so one that has been made can seem unstable, most of all where that element is among its competing phases.", "r²SCAN can give a metal moments that are too large, or that the real one lacks, and can choose the wrong order."], "caution": "The crystal's structure or ground state is in some doubt; see the notes after the results.", "values": {"filled_shells": {"Nb 4d": {"electrons_per_atom": 4.2, "centre_eV": -2.9, "lower_mark_eV": -5.8, "upper_mark_eV": -0.8}, "Mn 3d": {"electrons_per_atom": 5.8, "centre_eV": -2.01, "lower_mark_eV": -3.9, "upper_mark_eV": -0.6}, "Fe 3d": {"electrons_per_atom": 6.8, "centre_eV": -2.26, "lower_mark_eV": -4.4, "upper_mark_eV": -0.6}, "B 2p": {"electrons_per_atom": 2.7, "centre_eV": -4.13, "lower_mark_eV": -6.3, "upper_mark_eV": -1.5}}, "states_at_the_fermi_level_per_eV_per_atom": 0.68, "mean_states_per_eV_per_atom_in_ranges_from_the_fermi_level": {"−1.5 to 0 eV": 1.14, "−0.3 to 0 eV": 0.74, "0 to 0.3 eV": 0.66, "0 to 1.5 eV": 0.66}, "shares_at_the_fermi_level_percent": {"Fe 3d": 64, "Nb 4d": 13, "Mn 3d": 10, "B 2p": 4, "the rest": 9}, "states_at_the_fermi_level_per_eV_per_atom_of_its_element": {"Nb 4d": 0.46, "Mn 3d": 0.65, "Fe 3d": 0.87, "B 2p": 0.13}}, "structure": {"cell": {"a": 8.539, "c": 3.034}, "sites": [["Nb", "4g", 0.1762, 0.6762, 0], ["Mn", "2a", 0, 0, 0], ["Fe", "2c", 0, 0.5, 0.5], ["Fe", "8j", 0.0671, 0.2181, 0.5], ["B", "4g", 0.3793, 0.8793, 0]], "relaxed_in": "r²SCAN", "starting_structure": "a calculated one from the Alexandria database"}, "ground_state": {"method": "r²SCAN", "program": "our DFT code", "energy_above_hull_meV_per_atom": 179, "magnetic_order": "antiferromagnetic"}, "notes_on_the_results": {"notes": ["Within 1.5 eV of the Fermi level the density of states, per eV and atom and averaged over about 0.1 eV, is highest (1.56) at −1.00 eV. Within 1.5 eV of the Fermi level it is lowest (0.38) at +0.50 eV.", "The remaining notes are on the crystal's structure and ground state.", "In its magnetic order, a distortion shifts atoms by up to 0.01 Å, which is averaged out in the structure that is given."]}, "run_times": {"this_property": ["Our DFT code, r²SCAN single point with density of states (20 atoms, 192 k-points, 1,408-point k-mesh for the density of states, spin-polarised): 2.5 min on 16 vCPUs (AMD EPYC)."]}}